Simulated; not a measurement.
{"formula": "MgZnTe2", "space_group": "Pmc2_1", "property": "band gap under pressure", "method": {"name": "r²SCAN+rVV10, from cells of slightly less and more volume with the shape and atoms relaxed, at 0 K", "program": "dft", "known_error": "In our tests of r²SCAN on nine mostly stiff crystals without moments, the gap's dE/d ln V was on average 1.0 eV from the measured one and its dE/dP 7 meV per GPa, though a soft crystal's error per GPa can be many times that."}, "notes": ["The slopes leave out spin–orbit coupling, which can change them.", "The remaining notes are on the crystal's structure and ground state.", "The gap in r²SCAN+rVV10 is typically 20 to 30% too narrow, by our tests.", "With spin–orbit coupling a gap in r²SCAN+rVV10 is usually too narrow, so it needn't be nearer the real one than the gap without."], "structure": {"cell": {"a": 4.402, "b": 7.691, "c": 7.265}, "sites": [["Mg", "2a", 0, 0.1698, 0], ["Zn", "2b", 0.5, 0.3372, 0.4986], ["Te", "2a", 0, 0.1757, 0.3836], ["Te", "2b", 0.5, 0.3449, 0.8629]], "relaxed_in": "r²SCAN+rVV10", "starting_structure": "a calculated one from the Alexandria database"}, "values": {"gap_slope_with_pressure_meV_per_GPa": 69.0, "gap_slope_with_log_volume_eV": -3.07, "least_direct_gap_slope_with_log_volume_eV": -3.07, "hydrostatic_bulk_modulus_GPa": 44.4}, "ground_state": {"method": "r²SCAN+rVV10", "program": "dft", "energy_above_hull_meV_per_atom": 21, "band_gap_eV": 2.17, "band_gap_with_spin_orbit_eV": 1.92, "magnetic_order": "none"}, "notes_on_the_results": {"notes": ["With 2% less and more volume (steps of 0.02 in ln V), and the shape and atoms relaxed, the pressure changes by +0.93 and −0.85 GPa, which is a bulk modulus of 44.4 GPa. Each 1% of volume changes a by 0.36%, b by 0.33% and c by 0.30%.", "The r²SCAN+rVV10 gap changes by +59 meV when squeezed and by −63 meV when stretched, so dE/d ln V is −3.07 eV and dE/dP is 69.0 meV per GPa.", "The gap stays direct, so the least direct gap has nearly the same slope."]}, "run_times": {"this_property": ["r²SCAN+rVV10 relaxation in a fixed cell, 6 runs (8 atoms, 160 k-points): from 6 s (2 steps) to 16 s (4 steps) on 16 vCPUs (AMD EPYC), summing to 67 s.", "r²SCAN+rVV10 single point with band energies, 3 runs (8 atoms, 54 k-points): from 20 s (bands at 54 k-points) to 20 s (bands at 47 k-points) on 4 vCPUs (AMD EPYC), summing to 60 s.", "Together these used 22 vCPU-minutes."]}}